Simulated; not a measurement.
{"formula": "Na2B8O13", "space_group": "P2_1/c", "property": "relaxed structure and ground state", "method": {"name": "r²SCAN+rVV10", "program": "dft", "in_general": "The crystal is relaxed with density functional theory in a plane-wave PAW code, using r²SCAN+rVV10, with spin. That is r²SCAN, a meta-GGA functional, with the nonlocal rVV10 term for dispersion forces. DFT starts from a learned potential's guess (PET-MAD or PET-OMat) where that lies near the starting structure, and from the starting structure too where the guess goes far. A few collinear magnetic orders are tried wherever a moment survives, and the relaxation keeps the starting symmetry unless such an order lowers it. All this is at 0 K, for perfectly ordered crystals, without zero-point energy, spin–orbit coupling or a Hubbard U."}, "values": {"volume_Å3_per_atom": 10.12, "density_g_per_cm3": 2.43, "formation_energy_eV_per_atom": -2.592, "cohesive_energy_eV_per_atom": 6.49, "band_gap_eV": 6.17, "least_direct_gap_eV": 6.17, "magnetic_order": "none"}, "structure": {"cell": {"a": 8.279, "b": 17.653, "c": 6.453, "beta": 99.03}, "sites": [["Na", "4e", 0.0117, 0.1342, 0.3931], ["Na", "4e", 0.4367, 0.5992, 0.4585], ["B", "4e", 0.0366, 0.6718, 0.5233], ["B", "4e", 0.1768, 0.082, 0.9157], ["B", "4e", 0.1931, 0.0123, 0.5716], ["B", "4e", 0.2154, 0.2191, 0.9021], ["B", "4e", 0.2618, 0.5048, 0.7256], ["B", "4e", 0.2713, 0.7461, 0.9599], ["B", "4e", 0.3208, 0.6075, 0.9861], ["B", "4e", 0.459, 0.1998, 0.4362], ["O", "4e", 0.0264, 0.1019, 0.0012], ["O", "4e", 0.0498, 0.2311, 0.9059], ["O", "4e", 0.129, 0.0618, 0.6957], ["O", "4e", 0.182, 0.6877, 0.4524], ["O", "4e", 0.1862, 0.0359, 0.3655], ["O", "4e", 0.2096, 0.6757, 0.9516], ["O", "4e", 0.2508, 0.5579, 0.1304], ["O", "4e", 0.2739, 0.0227, 0.0322], ["O", "4e", 0.284, 0.1504, 0.9185], ["O", "4e", 0.2957, 0.2139, 0.3802], ["O", "4e", 0.3349, 0.5724, 0.7857], ["O", "4e", 0.4385, 0.7418, 0.4786], ["O", "4e", 0.4822, 0.6305, 0.0932]], "relaxed_in": "r²SCAN+rVV10", "starting_structure": "a measured one from the Crystallography Open Database", "before_relaxation": {"space_group": "P2_1/c", "cell": {"a": 8.429, "b": 17.796, "c": 6.542, "beta": 96.49}, "sites": [["Na", "4e", 0.0367, 0.1374, 0.4181], ["Na", "4e", 0.4234, 0.5994, 0.459], ["B", "4e", 0.0231, 0.6733, 0.5148], ["B", "4e", 0.1859, 0.0818, 0.9384], ["B", "4e", 0.199, 0.0115, 0.5938], ["B", "4e", 0.2327, 0.216, 0.9183], ["B", "4e", 0.2561, 0.5058, 0.7429], ["B", "4e", 0.2626, 0.7448, 0.9731], ["B", "4e", 0.3181, 0.6079, 0.9918], ["B", "4e", 0.4724, 0.2023, 0.4463], ["O", "4e", 0.0363, 0.1046, 0.0232], ["O", "4e", 0.0693, 0.2287, 0.9068], ["O", "4e", 0.1474, 0.0622, 0.7236], ["O", "4e", 0.171, 0.691, 0.4608], ["O", "4e", 0.1824, 0.0334, 0.3888], ["O", "4e", 0.2062, 0.6745, 0.969], ["O", "4e", 0.2563, 0.5578, 0.1435], ["O", "4e", 0.2702, 0.0218, 0.0526], ["O", "4e", 0.2964, 0.148, 0.9417], ["O", "4e", 0.3143, 0.2179, 0.403], ["O", "4e", 0.3257, 0.573, 0.7921], ["O", "4e", 0.4237, 0.7405, 0.4891], ["O", "4e", 0.4761, 0.6324, 0.0766]]}}, "measured": ["The calculation began from the structure of COD 8103738 (Zeitschrift fuer Kristallographie (149,1979-) 217 444 2002)."], "notes_on_the_results": {"notes": ["Relaxed Na₂B₈O₁₃: space group P2_1/c, 92 atoms in the primitive cell, 10.12 Å³ per atom, 2.43 g/cm³", "Neighbours: Na1 has 8 O at 2.28 to 2.75 Å. Na2 has 8 O at 2.44 to 2.74 Å. B1, B3, B4, B5, B6 and B8 have 3 O at 1.34 to 1.39 Å. B2 and B7 have 4 O at 1.45 to 1.51 Å. O1, O2, O3, O11, O12 and O13 have 2 B at 1.34 to 1.48 Å (117 to 132° apart) and 1 Na at 2.40 to 2.61 Å. O4, O7 and O8 have 2 B at 1.36 to 1.46 Å (122 to 131° apart) and 2 Na at 2.52 to 2.74 Å. O5 has 2 B at 1.38 and 1.39 Å (121° apart) and 1 Na at 2.28 Å. O6 and O9 have 2 B (1 at 1.34 and 1 at 1.50 to 1.51 Å) (119 to 121° apart) and 1 Na at 2.34 to 2.49 Å. O10 has 2 B at 1.37 Å (127° apart) and 1 Na at 2.75 Å. The shortest Na–B distance is 2.74 Å and Na–Na 3.67 Å.", "Formation energy: −2.592 eV per atom, from bcc Na (space group Im-3m), α-rhombohedral B (space group R-3m) and O₂ molecules.", "Cohesive energy: 6.49 eV per atom, from free atoms. The elements' own are Na 1.13, B 6.30, O 2.85.", "Magnetism: no moments survive from a start with parallel spins.", "Band gap (r²SCAN+rVV10): 6.17 eV, direct, at Γ."]}, "run_times": {"this_calculation": ["The learned potential PET-MAD, first guess at the structure, which DFT may not use (92 atoms): 47 s on 4 vCPUs (AMD EPYC).", "r²SCAN+rVV10 single point, 2 runs (92 atoms): 29 s (12 k-points, spin-polarised) and 34 s (48 k-points) on 16 vCPUs.", "r²SCAN+rVV10 relaxation (92 atoms, 12 k-points, 8 steps): 36 s on 16 vCPUs (Intel Xeon).", "r²SCAN+rVV10 single point with band energies, 2 runs (92 atoms, 12 k-points): 16 s (bands at 5 k-points) and 35 s (bands at 42 k-points) on 16 vCPUs.", "Together these used 43 vCPU-minutes."]}}